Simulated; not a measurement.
{"formula": "Cs2MgVF6", "space_group": "Fm-3m", "property": "refractive index and optical absorption", "method": {"name": "r²SCAN+U by independent particles, moved to HSE06's gap, without excitons, local fields, phonons or spin–orbit coupling", "program": "dft", "known_error": "We have no test on magnets, and in our tests on 54 other crystals with direct gaps over 1.2 eV, it missed the refractive index measured below the gap by 3% on average."}, "notes": ["In a magnet one shift for all transitions is crude, and those within an ion's own shell, which colour many such crystals, are missing.", "The onsets share the error of HSE06's gap. In our tests on 44 magnetic insulators of 3d metals, HSE06 missed the measured gap, mostly an edge of absorption, by 0.7 eV on average, and was usually too wide.", "The remaining notes are on the crystal's structure and ground state.", "In our tests on five chlorides and bromides, the gap in r²SCAN with a U was up to 1.5 eV too narrow. We have tested no fluoride, whose gap may be several eV too narrow.", "r²SCAN+U can choose the wrong magnetic order, or give one to a crystal that really has none."], "caution": "The crystal's structure or ground state is in some doubt; see the notes after the results.", "values": {"refractive_index_at_long_wavelengths": 1.57, "electronic_permittivity": 2.45, "refractive_index_at_589_nm": 1.58, "abbe_number": 88, "onset_of_direct_absorption_at_1_per_μm_eV": 7.3, "onset_above_band_gap_eV": 2.39, "onset_of_direct_absorption_at_10_per_μm_eV": 9.51, "direct_absorption_at_589_nm_per_μm": 0, "efficiency_of_an_ideal_solar_cell_0.5_μm_thick_by_direct_absorption_percent": 0.0}, "structure": {"cell": {"a": 8.464}, "sites": [["Cs", "8c", 0.25, 0.25, 0.25], ["Mg", "4a", 0, 0, 0], ["V", "4b", 0.5, 0.5, 0.5], ["F", "24e", 0.2445, 0, 0]], "relaxed_in": "r²SCAN+U (U = 1 eV on V)", "starting_structure": "a calculated one from the Alexandria database"}, "ground_state": {"method": "r²SCAN+U", "program": "dft", "energy_above_hull_meV_per_atom": 26, "magnetic_order": "ferromagnetic", "kind_of_order_is_decided_in_this_method": false}, "notes_on_the_results": {"notes": ["Every transition is moved up by 1.23 eV, which makes the least direct gap 4.91 eV, as in HSE06. That is also its band gap.", "The transition across r²SCAN+U's least direct gap, at X, is forbidden or nearly so: its Kane energy 2|p|²/m is under 0.01 eV. No transition at that point up to 3.0 eV higher has a mean Kane energy of 1 eV.", "Direct absorption that is under 1 per μm, but can still matter in a thick piece, begins at the least direct gap of 4.91 eV.", "Up to 12 eV, the mean ε₂, smoothed by 0.1 eV, has a peak of 2.3 at 10.7 eV.", "The remaining notes are on the crystal's structure and ground state.", "Another structure of this formula, one built by analogy with a form of Cs₂NaVF₆, in space group R-3m, lies 21 meV per atom below the crystal.", "The magnetic order is undecided, since the lowest states are too close to rank with confidence.", "The gap depends on the order: in r²SCAN+U and on the same k-points, another state, with opposed spins and no net moment, has a gap that is 0.08 eV wider."]}, "run_times": {"this_property": ["HSE06 single point (10 atoms, 4×4×4 k-mesh, spin-polarised): 24 s on 16 vCPUs (Intel Xeon).", "r²SCAN+U single point with independent-particle optics (10 atoms, 432 k-points, 81 bands, k·p interpolation between the k-points, spin-polarised): 77 s on 4 vCPUs (Intel Xeon).", "r²SCAN+U single point with independent-particle optics (10 atoms, 432 k-points, 1 k-point for the optics, 24 empty bands, spin-polarised): 34 s on 4 vCPUs (Intel Xeon).", "Together these used 14 vCPU-minutes."]}}